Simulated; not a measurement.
{"material": "amorphous La₀.₉Ti₀.₁O₀.₉₄N₀.₄ on 4H-SiC", "family": "amorphous insulators on GaN and silicon carbide", "design": {"channel": "4H-SiC", "host": "La", "guest": "Ti", "share": 0.1, "nitrogen": 0.3}, "what": "one periodic stack of amorphous La₀.₉Ti₀.₁O₀.₉₄N₀.₄ and 4H-SiC(0001), with two interfaces", "formula": "La35Ti4C120H24N19O44Si120", "method": "Quenched from the melt with the learned potential PET-MAD, and partly relaxed in r²SCAN with the channel's inner planes held. The barriers use this stack's line-up, HSE06 edges for the channel, and dielectric-dependent PBE0 edges for the vibrating glass. The channel is two mirrored halves, whose backs are capped with hydrogen and face each other across a gap.", "check_against_measurements": {"summary": "Barriers for holes were compared with 18 photoemission values from three groups, mostly of simple oxides on GaN. A change of insulator within one group's values was 0.63 eV off, against 1.03 eV for predicting no change, but among the metal oxides alone it was hardly better than predicting no change. Barriers for electrons failed the same check (1.6 eV off, no better than no change), and oxynitrides, the interface's own dipole and the other properties are unchecked.", "properties": {"barrier for holes": {"bar": "missed, with an error in a change of 0.63 eV, where 0.5 was allowed and predicting no change gives 1.03", "least_change_taken_as_resolved": "0.65 eV"}}, "failed": {"barrier for electrons": "an error in a change of 1.63 eV, against a bar of 0.50 and 1.60 for predicting no change"}}, "known_limit": "Against 12 measured cases on GaN and SiC, ten of this method's conduction edges were within about 0.8 eV, as often high as low. MgO's was about 3 eV too low, and that of an oxide of Al and Ti 1.5 eV too high. So a change in the barrier for electrons between insulators was no better than predicting none.", "caveats": ["By our own rule, a cell is partly crystallised if its cations' strongest Bragg peak is over half a perfect crystal's. Glassy ones have 0.15 to 0.4 of it, and some lie between.", "The hybrid's gaps of these glasses can miss those of real films by about 2 eV either way. Silica's is 9.9 eV against a measured 8.9 (Afanas'ev and Stesmans, 2000), and MgO's barriers on GaN are 2.3 eV for holes and 0.1 for electrons, against a measured 1.2 and 2.8 (Supardan and colleagues, 2019)."], "quench_ps": 13.8, "partly_crystallised": false, "strongest_bragg_peak_of_the_cations": 0.319, "barriers_ev": {"electrons": -0.444, "holes": 0.502}, "r2scan_gap_at_one_k_point_ev": 1.499, "largest_force_left_ev_angstrom": 0.083, "structure_from_learned_potential": {"lattice_angstrom": [[9.228, 5.328, 0.0], [-9.228, 5.328, 0.0], [0.0, 0.0, 48.362]], "sites_fractional": [["Si", 0.0086, 0.4993, 0.5673], ["Si", 0.1771, 0.8312, 0.5653], ["Si", 0.0012, 0.9963, 0.5656], ["Si", 0.1603, 0.3238, 0.5669], ["Si", 0.3344, 0.6666, 0.5672], ["Si", 0.3288, 0.1614, 0.566], ["Si", 0.4945, 0.4991, 0.5715], ["Si", 0.6742, 0.8363, 0.5699], ["Si", 0.4997, 0.0021, 0.5555], ["Si", 0.6553, 0.3288, 0.5673], ["Si", 0.8357, 0.6611, 0.5716], ["Si", 0.8244, 0.1674, 0.5687], ["C", 0.1699, 0.6642, 0.5527], ["C", 0.3324, 0.0004, 0.551], ["C", 0.1651, 0.163, 0.5528], ["C", 0.3298, 0.4972, 0.5553], ["C", 0.503, 0.834, 0.5543], ["C", 0.4937, 0.3337, 0.5543], ["C", 0.6672, 0.6647, 0.5568], ["C", 0.834, 0.0017, 0.5546], ["C", 0.665, 0.1699, 0.552], ["C", 0.8333, 0.4949, 0.5561], ["C", 0.0027, 0.8277, 0.5549], ["C", 0.9968, 0.3288, 0.5541], ["Si", 0.1665, 0.6653, 0.5142], ["Si", 0.3322, 0.0004, 0.5127], ["Si", 0.1664, 0.1667, 0.5143], ["Si", 0.3327, 0.4992, 0.5155], ["Si", 0.5009, 0.8321, 0.5141], ["Si", 0.499, 0.3348, 0.5152], ["Si", 0.6673, 0.6661, 0.5165], ["Si", 0.8336, 0.0002, 0.5153], ["Si", 0.6679, 0.1688, 0.5133], ["Si", 0.8332, 0.4997, 0.5159], ["Si", 0.9993, 0.8312, 0.5153], ["Si", 0.9994, 0.3323, 0.5151], ["C", 0.1667, 0.5, 0.5017], ["C", 0.3333, 0.8333, 0.5017], ["C", 0.1667, 1.0, 0.5017], ["C", 0.3333, 0.3333, 0.5017], ["C", 0.5, 0.6667, 0.5017], ["C", 0.5, 0.1667, 0.5017], ["C", 0.6667, 0.5, 0.5017], ["C", 0.8333, 0.8333, 0.5017], ["C", 0.6667, 1.0, 0.5017], ["C", 0.8333, 0.3333, 0.5017], ["C", 0.0, 0.6667, 0.5017], ["C", 0.0, 0.1667, 0.5017], ["Si", 0.1667, 0.5, 0.4625], ["Si", 0.3333, 0.8333, 0.4625], ["Si", 0.1667, 1.0, 0.4625], ["Si", 0.3333, 0.3333, 0.4625], ["Si", 0.5, 0.6667, 0.4625], ["Si", 0.5, 0.1667, 0.4625], ["Si", 0.6667, 0.5, 0.4625], ["Si", 0.8333, 0.8333, 0.4625], ["Si", 0.6667, 1.0, 0.4625], ["Si", 0.8333, 0.3333, 0.4625], ["Si", 0.0, 0.6667, 0.4625], ["Si", 0.0, 0.1667, 0.4625], ["C", 0.1667, 0.6667, 0.4495], ["C", 0.3333, 0.0, 0.4495], ["C", 0.1667, 0.1667, 0.4495], ["C", 0.3333, 0.5, 0.4495], ["C", 0.5, 0.8333, 0.4495], ["C", 0.5, 0.3333, 0.4495], ["C", 0.6667, 0.6667, 0.4495], ["C", 0.8333, 0.0, 0.4495], ["C", 0.6667, 0.1667, 0.4495], ["C", 0.8333, 0.5, 0.4495], ["C", 0.0, 0.8333, 0.4495], ["C", 0.0, 0.3333, 0.4495], ["Si", 0.1667, 0.6667, 0.4104], ["Si", 0.3333, 0.0, 0.4104], ["Si", 0.1667, 0.1667, 0.4104], ["Si", 0.3333, 0.5, 0.4104], ["Si", 0.5, 0.8333, 0.4104], ["Si", 0.5, 0.3333, 0.4104], ["Si", 0.6667, 0.6667, 0.4104], ["Si", 0.8333, 0.0, 0.4104], ["Si", 0.6667, 0.1667, 0.4104], ["Si", 0.8333, 0.5, 0.4104], ["Si", 0.0, 0.8333, 0.4104], ["Si", 0.0, 0.3333, 0.4104], ["C", 1.0, 0.5, 0.3976], ["C", 0.1667, 0.8333, 0.3976], ["C", 0.0, 0.0, 0.3976], ["C", 0.1667, 0.3333, 0.3976], ["C", 0.3333, 0.6667, 0.3976], ["C", 0.3333, 0.1667, 0.3976], ["C", 0.5, 0.5, 0.3976], ["C", 0.6667, 0.8333, 0.3976], ["C", 0.5, 1.0, 0.3976], ["C", 0.6667, 0.3333, 0.3976], ["C", 0.8333, 0.6667, 0.3976], ["C", 0.8333, 0.1667, 0.3976], ["Si", 1.0, 0.5, 0.3584], ["Si", 0.1667, 0.8333, 0.3584], ["Si", 0.0, 0.0, 0.3584], ["Si", 0.1667, 0.3333, 0.3584], ["Si", 0.3333, 0.6667, 0.3584], ["Si", 0.3333, 0.1667, 0.3584], ["Si", 0.5, 0.5, 0.3584], ["Si", 0.6667, 0.8333, 0.3584], ["Si", 0.5, 1.0, 0.3584], ["Si", 0.6667, 0.3333, 0.3584], ["Si", 0.8333, 0.6667, 0.3584], ["Si", 0.8333, 0.1667, 0.3584], ["C", 0.1667, 0.6667, 0.3454], ["C", 0.3333, 0.0, 0.3454], ["C", 0.1667, 0.1667, 0.3454], ["C", 0.3333, 0.5, 0.3454], ["C", 0.5, 0.8333, 0.3454], ["C", 0.5, 0.3333, 0.3454], ["C", 0.6667, 0.6667, 0.3454], ["C", 0.8333, 0.0, 0.3454], ["C", 0.6667, 0.1667, 0.3454], ["C", 0.8333, 0.5, 0.3454], ["C", 0.0, 0.8333, 0.3454], ["C", 0.0, 0.3333, 0.3454], ["H", 0.1667, 0.6667, 0.3232], ["H", 0.3333, 0.0, 0.3232], ["H", 0.1667, 0.1667, 0.3232], ["H", 0.3333, 0.5, 0.3232], ["H", 0.5, 0.8333, 0.3232], ["H", 0.5, 0.3333, 0.3232], ["H", 0.6667, 0.6667, 0.3232], ["H", 0.8333, 0.0, 0.3232], ["H", 0.6667, 0.1667, 0.3232], ["H", 0.8333, 0.5, 0.3232], ["H", 0.0, 0.8333, 0.3232], ["H", 0.0, 0.3333, 0.3232], ["Si", 0.0001, 0.5024, 0.9982], ["Si", 0.1631, 0.8342, 0.9996], ["Si", 0.0086, 0.0112, 0.9989], ["Si", 0.1724, 0.3379, 0.9983], ["Si", 0.3323, 0.6732, 0.9994], ["Si", 0.3435, 0.1653, 0.9978], ["Si", 0.5037, 0.4999, 0.0001], ["Si", 0.673, 0.843, 0.9972], ["Si", 0.5025, 0.9998, 0.0001], ["Si", 0.6651, 0.3313, 0.0062], ["Si", 0.8353, 0.676, 0.9987], ["Si", 0.8343, 0.1749, 0.9987], ["C", 0.1643, 0.6676, 0.0127], ["C", 0.3343, 0.9977, 0.0129], ["C", 0.1765, 0.1734, 0.012], ["C", 0.3371, 0.505, 0.0117], ["C", 0.5034, 0.8347, 0.0127], ["C", 0.4998, 0.3346, 0.0143], ["C", 0.6681, 0.6718, 0.0118], ["C", 0.8377, 0.0075, 0.0118], ["C", 0.6667, 0.1656, 0.0144], ["C", 0.8347, 0.5053, 0.0123], ["C", 0.9996, 0.8386, 0.0127], ["C", 0.0039, 0.3376, 0.0119], ["Si", 0.1663, 0.6666, 0.0517], ["Si", 0.3331, 0.9994, 0.0517], ["Si", 0.1685, 0.1679, 0.0513], ["Si", 0.3338, 0.5008, 0.0514], ["Si", 0.5007, 0.8332, 0.0517], ["Si", 0.4991, 0.3331, 0.0528], ["Si", 0.667, 0.6684, 0.0514], ["Si", 0.8341, 0.0013, 0.0512], ["Si", 0.6665, 0.1658, 0.0529], ["Si", 0.8339, 0.5014, 0.0521], ["Si", 0.9996, 0.8344, 0.0517], ["Si", 0.0012, 0.3339, 0.0513], ["C", 0.1667, 0.5, 0.065], ["C", 0.3333, 0.8333, 0.065], ["C", 0.1667, 1.0, 0.065], ["C", 0.3333, 0.3333, 0.065], ["C", 0.5, 0.6667, 0.065], ["C", 0.5, 0.1667, 0.065], ["C", 0.6667, 0.5, 0.065], ["C", 0.8333, 0.8333, 0.065], ["C", 0.6667, 1.0, 0.065], ["C", 0.8333, 0.3333, 0.065], ["C", 0.0, 0.6667, 0.065], ["C", 0.0, 0.1667, 0.065], ["Si", 0.1667, 0.5, 0.1041], ["Si", 0.3333, 0.8333, 0.1041], ["Si", 0.1667, 1.0, 0.1041], ["Si", 0.3333, 0.3333, 0.1041], ["Si", 0.5, 0.6667, 0.1041], ["Si", 0.5, 0.1667, 0.1041], ["Si", 0.6667, 0.5, 0.1041], ["Si", 0.8333, 0.8333, 0.1041], ["Si", 0.6667, 1.0, 0.1041], ["Si", 0.8333, 0.3333, 0.1041], ["Si", 0.0, 0.6667, 0.1041], ["Si", 0.0, 0.1667, 0.1041], ["C", 0.1667, 0.6667, 0.1172], ["C", 0.3333, 0.0, 0.1172], ["C", 0.1667, 0.1667, 0.1172], ["C", 0.3333, 0.5, 0.1172], ["C", 0.5, 0.8333, 0.1172], ["C", 0.5, 0.3333, 0.1172], ["C", 0.6667, 0.6667, 0.1172], ["C", 0.8333, 0.0, 0.1172], ["C", 0.6667, 0.1667, 0.1172], ["C", 0.8333, 0.5, 0.1172], ["C", 0.0, 0.8333, 0.1172], ["C", 0.0, 0.3333, 0.1172], ["Si", 0.1667, 0.6667, 0.1562], ["Si", 0.3333, 0.0, 0.1562], ["Si", 0.1667, 0.1667, 0.1562], ["Si", 0.3333, 0.5, 0.1562], ["Si", 0.5, 0.8333, 0.1562], ["Si", 0.5, 0.3333, 0.1562], ["Si", 0.6667, 0.6667, 0.1562], ["Si", 0.8333, 0.0, 0.1562], ["Si", 0.6667, 0.1667, 0.1562], ["Si", 0.8333, 0.5, 0.1562], ["Si", 0.0, 0.8333, 0.1562], ["Si", 0.0, 0.3333, 0.1562], ["C", 1.0, 0.5, 0.1691], ["C", 0.1667, 0.8333, 0.1691], ["C", 0.0, 0.0, 0.1691], ["C", 0.1667, 0.3333, 0.1691], ["C", 0.3333, 0.6667, 0.1691], ["C", 0.3333, 0.1667, 0.1691], ["C", 0.5, 0.5, 0.1691], ["C", 0.6667, 0.8333, 0.1691], ["C", 0.5, 1.0, 0.1691], ["C", 0.6667, 0.3333, 0.1691], ["C", 0.8333, 0.6667, 0.1691], ["C", 0.8333, 0.1667, 0.1691], ["Si", 1.0, 0.5, 0.2082], ["Si", 0.1667, 0.8333, 0.2082], ["Si", 0.0, 0.0, 0.2082], ["Si", 0.1667, 0.3333, 0.2082], ["Si", 0.3333, 0.6667, 0.2082], ["Si", 0.3333, 0.1667, 0.2082], ["Si", 0.5, 0.5, 0.2082], ["Si", 0.6667, 0.8333, 0.2082], ["Si", 0.5, 1.0, 0.2082], ["Si", 0.6667, 0.3333, 0.2082], ["Si", 0.8333, 0.6667, 0.2082], ["Si", 0.8333, 0.1667, 0.2082], ["C", 0.1667, 0.6667, 0.2213], ["C", 0.3333, 0.0, 0.2213], ["C", 0.1667, 0.1667, 0.2213], ["C", 0.3333, 0.5, 0.2213], ["C", 0.5, 0.8333, 0.2213], ["C", 0.5, 0.3333, 0.2213], ["C", 0.6667, 0.6667, 0.2213], ["C", 0.8333, 0.0, 0.2213], ["C", 0.6667, 0.1667, 0.2213], ["C", 0.8333, 0.5, 0.2213], ["C", 0.0, 0.8333, 0.2213], ["C", 0.0, 0.3333, 0.2213], ["H", 0.1667, 0.6667, 0.2434], ["H", 0.3333, 0.0, 0.2434], ["H", 0.1667, 0.1667, 0.2434], ["H", 0.3333, 0.5, 0.2434], ["H", 0.5, 0.8333, 0.2434], ["H", 0.5, 0.3333, 0.2434], ["H", 0.6667, 0.6667, 0.2434], ["H", 0.8333, 0.0, 0.2434], ["H", 0.6667, 0.1667, 0.2434], ["H", 0.8333, 0.5, 0.2434], ["H", 0.0, 0.8333, 0.2434], ["H", 0.0, 0.3333, 0.2434], ["O", 0.9938, 0.3253, 0.6512], ["La", 0.1595, 0.1671, 0.7754], ["La", 0.7204, 0.4386, 0.9484], ["O", 0.0686, 0.7643, 0.8318], ["La", 0.071, 0.8555, 0.6265], ["La", 0.5696, 0.931, 0.8639], ["N", 0.3684, 0.1369, 0.7754], ["La", 0.2411, 0.8964, 0.7619], ["O", 0.1501, 0.8299, 0.9664], ["O", 0.4415, 0.4577, 0.8334], ["O", 0.0142, 0.9153, 0.7803], ["La", 0.2268, 0.4894, 0.6298], ["N", 0.6825, 0.8577, 0.961], ["N", 0.2392, 0.6951, 0.7845], ["O", 0.4013, 0.924, 0.722], ["O", 0.0092, 0.993, 0.5993], ["O", 0.5514, 0.4035, 0.9081], ["O", 0.7375, 0.6889, 0.8026], ["N", 0.8476, 0.656, 0.6073], ["N", 0.7885, 0.1695, 0.603], ["La", 0.1835, 0.7541, 0.6937], ["O", 0.5116, 0.4839, 0.9662], ["O", 0.7849, 0.1799, 0.8546], ["La", 0.9628, 0.6133, 0.8763], ["O", 0.026, 0.0295, 0.9656], ["N", 0.2164, 0.7512, 0.8913], ["O", 0.9282, 0.9187, 0.6596], ["La", 0.4841, 0.6536, 0.9405], ["O", 0.8588, 0.0718, 0.9193], ["La", 0.3033, 0.2578, 0.9334], ["O", 0.2515, 0.2832, 0.6672], ["O", 0.3522, 0.686, 0.601], ["La", 0.9169, 0.8981, 0.8274], ["N", 0.4915, 0.7095, 0.8934], ["O", 0.828, 0.672, 0.9645], ["O", 0.0431, 0.508, 0.6008], ["N", 0.4532, 0.0788, 0.856], ["N", 0.2766, 0.5888, 0.6997], ["La", 0.3588, 0.4092, 0.7073], ["La", 0.4782, 0.6497, 0.798], ["La", 0.4232, 0.2868, 0.6322], ["O", 0.3119, 0.1279, 0.5989], ["N", 0.8635, 0.7671, 0.875], ["La", 0.6753, 0.6827, 0.6341], ["O", 0.5855, 0.7159, 0.7499], ["O", 0.2683, 0.4244, 0.7855], ["N", 0.8136, 0.1934, 0.9641], ["O", 0.3272, 0.6845, 0.9656], ["O", 0.5191, 0.9972, 0.9667], ["O", 0.6314, 0.3364, 0.6595], ["La", 0.5177, 0.9327, 0.6169], ["O", 0.7814, 0.5136, 0.7556], ["O", 0.5436, 0.9229, 0.6636], ["La", 0.3228, 0.9192, 0.9354], ["O", 0.2251, 0.8429, 0.5976], ["Ti", 0.1901, 0.6833, 0.822], ["La", 0.1013, 0.0418, 0.6922], ["N", 0.0412, 0.491, 0.8211], ["La", 0.4488, 0.2356, 0.8214], ["La", 0.9252, 0.1036, 0.6283], ["O", 0.7167, 0.4472, 0.8513], ["La", 0.6414, 0.2534, 0.8846], ["La", 0.0042, 0.3418, 0.9317], ["La", 0.6157, 0.2449, 0.7538], ["La", 0.5193, 0.775, 0.7071], ["O", 0.5894, 0.6043, 0.6862], ["La", 0.2097, 0.9692, 0.8666], ["O", 0.0626, 0.8449, 0.7228], ["N", 0.7572, 0.266, 0.7111], ["La", 0.7391, 0.4889, 0.6988], ["O", 0.247, 0.969, 0.6673], ["O", 0.116, 0.2258, 0.7253], ["O", 0.5836, 0.0452, 0.9126], ["O", 0.1458, 0.3015, 0.6009], ["O", 0.1813, 0.3481, 0.964], ["N", 0.7253, 0.2607, 0.7974], ["N", 0.381, 0.168, 0.9636], ["La", 0.8263, 0.5129, 0.8088], ["O", 0.8546, 0.427, 0.9103], ["La", 0.532, 0.1178, 0.6877], ["La", 0.1795, 0.3495, 0.84], ["Ti", 0.3004, 0.6398, 0.8802], ["La", 0.8166, 0.746, 0.7558], ["La", 0.9206, 0.8967, 0.9291], ["La", 0.9978, 0.3536, 0.6969], ["O", 0.9794, 0.4954, 0.9648], ["O", 0.625, 0.3083, 0.6004], ["O", 0.9651, 0.5578, 0.6779], ["Ti", 0.7967, 0.1582, 0.8174], ["O", 0.5022, 0.3016, 0.7145], ["O", 0.1835, 0.0308, 0.9119], ["La", 0.074, 0.4458, 0.7756], ["O", 0.6992, 0.9513, 0.8201], ["N", 0.3509, 0.6857, 0.841], ["N", 0.478, 0.4949, 0.6073], ["N", 0.673, 0.8534, 0.6052], ["La", 0.8315, 0.4026, 0.6276], ["O", 0.9793, 0.2041, 0.803], ["La", 0.6046, 0.5792, 0.8706], ["N", 0.1876, 0.1309, 0.8324], ["O", 0.1881, 0.4383, 0.8879], ["Ti", 0.6984, 0.0324, 0.9429]]}, "structure_after_r2scan": {"lattice_angstrom": [[9.228, 5.328, 0.0], [-9.228, 5.328, 0.0], [0.0, 0.0, 48.362]], "sites_fractional": [["Si", 0.0075, 0.4986, 0.5673], ["Si", 0.1766, 0.8298, 0.5653], ["Si", 0.0006, 0.9973, 0.5655], ["Si", 0.16, 0.324, 0.5667], ["Si", 0.3325, 0.6652, 0.5672], ["Si", 0.328, 0.1602, 0.5657], ["Si", 0.4937, 0.4984, 0.5713], ["Si", 0.6728, 0.8365, 0.5697], ["Si", 0.4989, 0.0006, 0.5552], ["Si", 0.6545, 0.3275, 0.5672], ["Si", 0.8349, 0.661, 0.5716], ["Si", 0.825, 0.1677, 0.5682], ["C", 0.1687, 0.6634, 0.5526], ["C", 0.3321, 0.999, 0.551], ["C", 0.1651, 0.1632, 0.5527], ["C", 0.3295, 0.4969, 0.5552], ["C", 0.5018, 0.8326, 0.5542], ["C", 0.4935, 0.3328, 0.5543], ["C", 0.6667, 0.6648, 0.5569], ["C", 0.8333, 0.0012, 0.5544], ["C", 0.6638, 0.1682, 0.552], ["C", 0.8324, 0.4944, 0.5562], ["C", 0.0025, 0.8284, 0.5551], ["C", 0.9968, 0.3291, 0.5538], ["Si", 0.1662, 0.6649, 0.5143], ["Si", 0.3321, 0.0003, 0.5126], ["Si", 0.1665, 0.1669, 0.5143], ["Si", 0.3323, 0.4989, 0.5156], ["Si", 0.5006, 0.8318, 0.5139], ["Si", 0.4987, 0.3346, 0.5153], ["Si", 0.6673, 0.6662, 0.5165], ["Si", 0.8336, 0.0002, 0.5153], ["Si", 0.6676, 0.1684, 0.5132], ["Si", 0.8329, 0.4995, 0.516], ["Si", 0.9994, 0.8311, 0.5154], ["Si", 0.9995, 0.3322, 0.515], ["C", 0.1667, 0.5, 0.5017], ["C", 0.3333, 0.8333, 0.5017], ["C", 0.1667, 1.0, 0.5017], ["C", 0.3333, 0.3333, 0.5017], ["C", 0.5, 0.6667, 0.5017], ["C", 0.5, 0.1667, 0.5017], ["C", 0.6667, 0.5, 0.5017], ["C", 0.8333, 0.8333, 0.5017], ["C", 0.6667, 1.0, 0.5017], ["C", 0.8333, 0.3333, 0.5017], ["C", 0.0, 0.6667, 0.5017], ["C", 0.0, 0.1667, 0.5017], ["Si", 0.1667, 0.5, 0.4625], ["Si", 0.3333, 0.8333, 0.4625], ["Si", 0.1667, 1.0, 0.4625], ["Si", 0.3333, 0.3333, 0.4625], ["Si", 0.5, 0.6667, 0.4625], ["Si", 0.5, 0.1667, 0.4625], ["Si", 0.6667, 0.5, 0.4625], ["Si", 0.8333, 0.8333, 0.4625], ["Si", 0.6667, 1.0, 0.4625], ["Si", 0.8333, 0.3333, 0.4625], ["Si", 0.0, 0.6667, 0.4625], ["Si", 0.0, 0.1667, 0.4625], ["C", 0.1667, 0.6667, 0.4495], ["C", 0.3333, 0.0, 0.4495], ["C", 0.1667, 0.1667, 0.4495], ["C", 0.3333, 0.5, 0.4495], ["C", 0.5, 0.8333, 0.4495], ["C", 0.5, 0.3333, 0.4495], ["C", 0.6667, 0.6667, 0.4495], ["C", 0.8333, 0.0, 0.4495], ["C", 0.6667, 0.1667, 0.4495], ["C", 0.8333, 0.5, 0.4495], ["C", 0.0, 0.8333, 0.4495], ["C", 0.0, 0.3333, 0.4495], ["Si", 0.1667, 0.6667, 0.4104], ["Si", 0.3333, 0.0, 0.4104], ["Si", 0.1667, 0.1667, 0.4104], ["Si", 0.3333, 0.5, 0.4104], ["Si", 0.5, 0.8333, 0.4104], ["Si", 0.5, 0.3333, 0.4104], ["Si", 0.6667, 0.6667, 0.4104], ["Si", 0.8333, 0.0, 0.4104], ["Si", 0.6667, 0.1667, 0.4104], ["Si", 0.8333, 0.5, 0.4104], ["Si", 0.0, 0.8333, 0.4104], ["Si", 0.0, 0.3333, 0.4104], ["C", 1.0, 0.5, 0.3976], ["C", 0.1667, 0.8333, 0.3976], ["C", 0.0, 0.0, 0.3976], ["C", 0.1667, 0.3333, 0.3976], ["C", 0.3333, 0.6667, 0.3976], ["C", 0.3333, 0.1667, 0.3976], ["C", 0.5, 0.5, 0.3976], ["C", 0.6667, 0.8333, 0.3976], ["C", 0.5, 1.0, 0.3976], ["C", 0.6667, 0.3333, 0.3976], ["C", 0.8333, 0.6667, 0.3976], ["C", 0.8333, 0.1667, 0.3976], ["Si", 1.0, 0.5, 0.3584], ["Si", 0.1667, 0.8333, 0.3584], ["Si", 0.0, 0.0, 0.3584], ["Si", 0.1667, 0.3333, 0.3584], ["Si", 0.3333, 0.6667, 0.3584], ["Si", 0.3333, 0.1667, 0.3584], ["Si", 0.5, 0.5, 0.3584], ["Si", 0.6667, 0.8333, 0.3584], ["Si", 0.5, 1.0, 0.3584], ["Si", 0.6667, 0.3333, 0.3584], ["Si", 0.8333, 0.6667, 0.3584], ["Si", 0.8333, 0.1667, 0.3584], ["C", 0.1667, 0.6667, 0.3454], ["C", 0.3333, 0.0, 0.3454], ["C", 0.1667, 0.1667, 0.3454], ["C", 0.3333, 0.5, 0.3454], ["C", 0.5, 0.8333, 0.3454], ["C", 0.5, 0.3333, 0.3454], ["C", 0.6667, 0.6667, 0.3454], ["C", 0.8333, 0.0, 0.3454], ["C", 0.6667, 0.1667, 0.3454], ["C", 0.8333, 0.5, 0.3454], ["C", 0.0, 0.8333, 0.3454], ["C", 0.0, 0.3333, 0.3454], ["H", 0.1667, 0.6667, 0.3232], ["H", 0.3333, 0.0, 0.3232], ["H", 0.1667, 0.1667, 0.3232], ["H", 0.3333, 0.5, 0.3232], ["H", 0.5, 0.8333, 0.3232], ["H", 0.5, 0.3333, 0.3232], ["H", 0.6667, 0.6667, 0.3232], ["H", 0.8333, 0.0, 0.3232], ["H", 0.6667, 0.1667, 0.3232], ["H", 0.8333, 0.5, 0.3232], ["H", 0.0, 0.8333, 0.3232], ["H", 0.0, 0.3333, 0.3232], ["Si", 0.9992, 0.4995, 0.9982], ["Si", 0.1608, 0.8323, 0.9997], ["Si", 0.0084, 0.0105, 0.9989], ["Si", 0.1708, 0.3372, 0.9986], ["Si", 0.3307, 0.6722, 0.9996], ["Si", 0.345, 0.1648, 0.9981], ["Si", 0.5024, 0.5007, 0.0007], ["Si", 0.6709, 0.8398, 0.9975], ["Si", 0.4992, 0.9967, 1.0], ["Si", 0.6657, 0.3313, 0.0106], ["Si", 0.8327, 0.6728, 0.9988], ["Si", 0.8327, 0.1721, 0.9989], ["C", 0.1626, 0.666, 0.0127], ["C", 0.3328, 0.9963, 0.0128], ["C", 0.1766, 0.173, 0.012], ["C", 0.3355, 0.5043, 0.012], ["C", 0.5021, 0.8335, 0.0128], ["C", 0.5005, 0.3348, 0.0145], ["C", 0.6673, 0.6705, 0.0122], ["C", 0.8367, 0.0056, 0.0118], ["C", 0.6647, 0.1642, 0.0143], ["C", 0.8334, 0.5027, 0.0124], ["C", 0.9976, 0.8368, 0.0126], ["C", 0.0021, 0.3354, 0.0121], ["Si", 0.1662, 0.6661, 0.0516], ["Si", 0.3324, 0.9985, 0.0516], ["Si", 0.1684, 0.1675, 0.0512], ["Si", 0.3336, 0.5012, 0.0515], ["Si", 0.5002, 0.8327, 0.0516], ["Si", 0.4984, 0.3332, 0.0534], ["Si", 0.667, 0.6688, 0.0515], ["Si", 0.8342, 0.0009, 0.0511], ["Si", 0.6659, 0.1645, 0.0533], ["Si", 0.8345, 0.5018, 0.0527], ["Si", 0.999, 0.8344, 0.0515], ["Si", 0.0012, 0.3334, 0.0513], ["C", 0.1667, 0.5, 0.065], ["C", 0.3333, 0.8333, 0.065], ["C", 0.1667, 1.0, 0.065], ["C", 0.3333, 0.3333, 0.065], ["C", 0.5, 0.6667, 0.065], ["C", 0.5, 0.1667, 0.065], ["C", 0.6667, 0.5, 0.065], ["C", 0.8333, 0.8333, 0.065], ["C", 0.6667, 1.0, 0.065], ["C", 0.8333, 0.3333, 0.065], ["C", 0.0, 0.6667, 0.065], ["C", 0.0, 0.1667, 0.065], ["Si", 0.1667, 0.5, 0.1041], ["Si", 0.3333, 0.8333, 0.1041], ["Si", 0.1667, 1.0, 0.1041], ["Si", 0.3333, 0.3333, 0.1041], ["Si", 0.5, 0.6667, 0.1041], ["Si", 0.5, 0.1667, 0.1041], ["Si", 0.6667, 0.5, 0.1041], ["Si", 0.8333, 0.8333, 0.1041], ["Si", 0.6667, 1.0, 0.1041], ["Si", 0.8333, 0.3333, 0.1041], ["Si", 0.0, 0.6667, 0.1041], ["Si", 0.0, 0.1667, 0.1041], ["C", 0.1667, 0.6667, 0.1172], ["C", 0.3333, 0.0, 0.1172], ["C", 0.1667, 0.1667, 0.1172], ["C", 0.3333, 0.5, 0.1172], ["C", 0.5, 0.8333, 0.1172], ["C", 0.5, 0.3333, 0.1172], ["C", 0.6667, 0.6667, 0.1172], ["C", 0.8333, 0.0, 0.1172], ["C", 0.6667, 0.1667, 0.1172], ["C", 0.8333, 0.5, 0.1172], ["C", 0.0, 0.8333, 0.1172], ["C", 0.0, 0.3333, 0.1172], ["Si", 0.1667, 0.6667, 0.1562], ["Si", 0.3333, 0.0, 0.1562], ["Si", 0.1667, 0.1667, 0.1562], ["Si", 0.3333, 0.5, 0.1562], ["Si", 0.5, 0.8333, 0.1562], ["Si", 0.5, 0.3333, 0.1562], ["Si", 0.6667, 0.6667, 0.1562], ["Si", 0.8333, 0.0, 0.1562], ["Si", 0.6667, 0.1667, 0.1562], ["Si", 0.8333, 0.5, 0.1562], ["Si", 0.0, 0.8333, 0.1562], ["Si", 0.0, 0.3333, 0.1562], ["C", 1.0, 0.5, 0.1691], ["C", 0.1667, 0.8333, 0.1691], ["C", 0.0, 0.0, 0.1691], ["C", 0.1667, 0.3333, 0.1691], ["C", 0.3333, 0.6667, 0.1691], ["C", 0.3333, 0.1667, 0.1691], ["C", 0.5, 0.5, 0.1691], ["C", 0.6667, 0.8333, 0.1691], ["C", 0.5, 1.0, 0.1691], ["C", 0.6667, 0.3333, 0.1691], ["C", 0.8333, 0.6667, 0.1691], ["C", 0.8333, 0.1667, 0.1691], ["Si", 1.0, 0.5, 0.2082], ["Si", 0.1667, 0.8333, 0.2082], ["Si", 0.0, 0.0, 0.2082], ["Si", 0.1667, 0.3333, 0.2082], ["Si", 0.3333, 0.6667, 0.2082], ["Si", 0.3333, 0.1667, 0.2082], ["Si", 0.5, 0.5, 0.2082], ["Si", 0.6667, 0.8333, 0.2082], ["Si", 0.5, 1.0, 0.2082], ["Si", 0.6667, 0.3333, 0.2082], ["Si", 0.8333, 0.6667, 0.2082], ["Si", 0.8333, 0.1667, 0.2082], ["C", 0.1667, 0.6667, 0.2213], ["C", 0.3333, 0.0, 0.2213], ["C", 0.1667, 0.1667, 0.2213], ["C", 0.3333, 0.5, 0.2213], ["C", 0.5, 0.8333, 0.2213], ["C", 0.5, 0.3333, 0.2213], ["C", 0.6667, 0.6667, 0.2213], ["C", 0.8333, 0.0, 0.2213], ["C", 0.6667, 0.1667, 0.2213], ["C", 0.8333, 0.5, 0.2213], ["C", 0.0, 0.8333, 0.2213], ["C", 0.0, 0.3333, 0.2213], ["H", 0.1667, 0.6667, 0.2434], ["H", 0.3333, 0.0, 0.2434], ["H", 0.1667, 0.1667, 0.2434], ["H", 0.3333, 0.5, 0.2434], ["H", 0.5, 0.8333, 0.2434], ["H", 0.5, 0.3333, 0.2434], ["H", 0.6667, 0.6667, 0.2434], ["H", 0.8333, 0.0, 0.2434], ["H", 0.6667, 0.1667, 0.2434], ["H", 0.8333, 0.5, 0.2434], ["H", 0.0, 0.8333, 0.2434], ["H", 0.0, 0.3333, 0.2434], ["O", 0.9844, 0.3215, 0.6518], ["La", 0.1466, 0.1649, 0.7721], ["La", 0.6958, 0.4188, 0.9492], ["O", 0.0308, 0.7417, 0.8324], ["La", 0.0705, 0.8612, 0.6253], ["La", 0.5373, 0.9075, 0.8634], ["N", 0.3448, 0.1261, 0.774], ["La", 0.218, 0.8838, 0.7602], ["O", 0.1455, 0.828, 0.9666], ["O", 0.4225, 0.4416, 0.8327], ["O", 0.9903, 0.9122, 0.7779], ["La", 0.2237, 0.4855, 0.6302], ["N", 0.6778, 0.8497, 0.9612], ["N", 0.1911, 0.6735, 0.7837], ["O", 0.3879, 0.9147, 0.7211], ["O", 0.0055, 0.9966, 0.5992], ["O", 0.5326, 0.3849, 0.9101], ["O", 0.7191, 0.6781, 0.8018], ["N", 0.8462, 0.6578, 0.6074], ["N", 0.7901, 0.1732, 0.6023], ["La", 0.1708, 0.7483, 0.691], ["O", 0.5081, 0.4822, 0.967], ["O", 0.7591, 0.1562, 0.8542], ["La", 0.9396, 0.5892, 0.8796], ["O", 0.0304, 0.0321, 0.9657], ["N", 0.199, 0.735, 0.8916], ["O", 0.9267, 0.919, 0.659], ["La", 0.4753, 0.6433, 0.9407], ["O", 0.8531, 0.0633, 0.9198], ["La", 0.2826, 0.2357, 0.9357], ["O", 0.2452, 0.2819, 0.6654], ["O", 0.3501, 0.6836, 0.6011], ["La", 0.9082, 0.9075, 0.8226], ["N", 0.4624, 0.6848, 0.8932], ["O", 0.8208, 0.6597, 0.9648], ["O", 0.0407, 0.5069, 0.6007], ["N", 0.4267, 0.0572, 0.8562], ["N", 0.2658, 0.587, 0.6968], ["La", 0.3505, 0.4073, 0.7053], ["La", 0.4527, 0.6306, 0.7999], ["La", 0.4215, 0.2864, 0.6312], ["O", 0.3096, 0.1236, 0.5986], ["N", 0.8349, 0.7276, 0.8852], ["La", 0.6729, 0.685, 0.6335], ["O", 0.5559, 0.6972, 0.75], ["O", 0.2338, 0.4066, 0.787], ["N", 0.8056, 0.1842, 0.9645], ["O", 0.3247, 0.6833, 0.9657], ["O", 0.5144, 0.9912, 0.9666], ["O", 0.6257, 0.3303, 0.6592], ["La", 0.5136, 0.935, 0.6167], ["O", 0.755, 0.4987, 0.7554], ["O", 0.5358, 0.9186, 0.6628], ["La", 0.3158, 0.9023, 0.9353], ["O", 0.224, 0.8403, 0.5977], ["Ti", 0.1564, 0.6645, 0.8218], ["La", 0.0972, 0.0395, 0.6914], ["N", 0.0142, 0.4692, 0.8215], ["La", 0.4186, 0.2152, 0.8221], ["La", 0.918, 0.1029, 0.6282], ["O", 0.6926, 0.427, 0.8529], ["La", 0.6221, 0.2301, 0.885], ["La", 0.9921, 0.3297, 0.9325], ["La", 0.5952, 0.2351, 0.7537], ["La", 0.5017, 0.7695, 0.7072], ["O", 0.5817, 0.6007, 0.686], ["La", 0.1831, 0.9446, 0.8679], ["O", 0.056, 0.8389, 0.7208], ["N", 0.7452, 0.258, 0.7119], ["La", 0.7256, 0.4804, 0.6986], ["O", 0.2445, 0.9707, 0.6663], ["O", 0.1058, 0.2241, 0.7238], ["O", 0.5695, 0.0206, 0.9122], ["O", 0.145, 0.3015, 0.6007], ["O", 0.1781, 0.3482, 0.9644], ["N", 0.7077, 0.246, 0.7966], ["N", 0.3942, 0.1747, 0.9642], ["La", 0.7991, 0.498, 0.811], ["O", 0.8263, 0.3989, 0.9122], ["La", 0.5205, 0.1109, 0.6872], ["La", 0.1514, 0.3319, 0.8396], ["Ti", 0.2744, 0.6182, 0.8798], ["La", 0.7833, 0.7259, 0.7558], ["La", 0.9102, 0.8771, 0.9306], ["La", 0.9857, 0.3482, 0.6973], ["O", 0.9741, 0.4878, 0.9651], ["O", 0.6231, 0.3055, 0.6004], ["O", 0.9494, 0.5505, 0.6771], ["Ti", 0.7649, 0.1325, 0.8171], ["O", 0.4827, 0.2904, 0.7129], ["O", 0.1752, 0.0121, 0.913], ["La", 0.0353, 0.4247, 0.7763], ["O", 0.6624, 0.9257, 0.819], ["N", 0.3177, 0.6621, 0.8399], ["N", 0.4782, 0.4945, 0.6071], ["N", 0.6693, 0.8557, 0.605], ["La", 0.8309, 0.405, 0.6276], ["O", 0.9462, 0.1644, 0.8047], ["La", 0.5855, 0.5591, 0.8737], ["N", 0.1622, 0.1099, 0.8333], ["O", 0.1529, 0.4197, 0.8869], ["Ti", 0.6935, 0.0212, 0.943]]}, "definitions": "The barrier for holes is the channel's valence edge less the insulator's, and that for electrons is the insulator's conduction edge less the channel's. By our own rule, the glass's valence edge passes over one filled level for every 20 anions, which in oxides usually puts it 0.2 to 0.7 eV under the highest, and with nitrogen can put it further. Its conduction edge passes over up to as many empty levels that are spread over fewer than ten atoms.", "run_times": ["r²SCAN and HSE06 on the channel's crystal (8 atoms): 8 s on 16 vCPUs (Intel Xeon).", "melt, quench and vibrations of the glass with PET-MAD, 6 runs (94 atoms): 1,612 to 3,004 s each on 4 vCPUs (AMD EPYC).", "r²SCAN relaxation of the glass in the DFT code, 6 runs (94 atoms): 431 to 1,083 s each on 16 vCPUs (Intel Xeon).", "levels of the glass in the DFT code, once with HSE06 and twice with dielectric-dependent PBE0, 6 runs (94 atoms): 451 to 724 s each on 16 vCPUs (Intel Xeon).", "melt and quench of the insulator on the channel with PET-MAD, 10 runs (270 atoms): 1,192 to 2,024 s each on 16 vCPUs (AMD EPYC).", "r²SCAN relaxation of the stack in the DFT code, 10 runs (366 atoms): 416 to 1,172 s each on 16 vCPUs (Intel Xeon)."]}